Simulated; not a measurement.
{"formula": "KTaSBr4", "space_group": "C2", "property": "refractive index and optical absorption", "method": {"name": "r²SCAN+rVV10 by independent particles, moved to HSE06's gap, without excitons, local fields, phonons or spin–orbit coupling", "program": "dft", "known_error": "In our tests on 54 crystals with direct gaps over 1.2 eV, it missed the refractive index measured below the gap by 3% on average, while Abbe numbers were about a quarter too high, and absorption near the edge was often only half the measured."}, "notes": ["The onsets share the error of HSE06's gap. We have no test on such crystals, and in our tests on other compounds of early transition metals HSE06 was usually wider than the measured gap, mostly an edge of absorption, by 0.4 to 1.0 eV.", "Coordinates of k are in the reciprocal axes of the conventional cell.", "The remaining notes are on the crystal's structure and ground state.", "The gap of a halide in r²SCAN+rVV10 is typically 25 to 35% too narrow, by our tests."], "caution": "The crystal's structure or ground state is in some doubt; see the notes after the results.", "values": {"refractive_index_at_long_wavelengths": 2.16, "electronic_permittivity": 4.65, "refractive_index_at_589_nm": 2.3, "refractive_index_at_589_nm_by_polarisation": {"at 30° from a": 2.22, "at 10° from c": 2.26, "along b": 2.41}, "birefringence_at_long_wavelengths": 0.152, "birefringence_at_589_nm": 0.184, "abbe_number": 10, "onset_of_direct_absorption_at_1_per_μm_eV": 3.13, "onset_above_band_gap_eV": 0.26, "onset_of_direct_absorption_at_10_per_μm_eV": 3.63, "direct_absorption_at_589_nm_per_μm": 0, "efficiency_of_an_ideal_solar_cell_0.5_μm_thick_by_direct_absorption_percent": 3.1}, "structure": {"cell": {"a": 12.18, "b": 4.993, "c": 7.252, "beta": 109.35}, "sites": [["K", "2a", 0, 0, 0], ["Ta", "2b", 0, 0.5766, 0.5], ["S", "2b", 0, 0.011, 0.5], ["Br", "4c", 0.146, 0.4948, 0.3262], ["Br", "4c", 0.1594, 0.4928, 0.8239]], "relaxed_in": "r²SCAN+rVV10", "starting_structure": "a calculated one, made by putting other elements into a structure from the Materials Project or the Crystallography Open Database and relaxing it with the learned potential PET-OMat"}, "ground_state": {"method": "r²SCAN+rVV10", "program": "dft", "energy_above_hull_meV_per_atom": 24, "magnetic_order": "none"}, "notes_on_the_results": {"notes": ["Every transition is moved up by 0.71 eV, which makes the least direct gap 3.02 eV, as in HSE06. The band gap in HSE06 is 2.87 eV, and without phonons nothing is absorbed between the two.", "The transition across r²SCAN+rVV10's least direct gap, at a point near k = (1, 0.38, 0), is weak: its Kane energy 2|p|²/m is 0.03 eV, as a mean over polarisations. The first transition at that point whose mean Kane energy is 1 eV or more lies 0.77 eV higher.", "Some polarisation reaches 1 per μm at 3.08 eV, and at 3.38 eV all of them do, a spread of 0.31 eV. The first polarisation lies at 34° from a and the last along b, 90° apart.", "Up to 10 eV, the mean ε₂, smoothed by 0.1 eV, has peaks of 9.5 at 4.3 eV, 3.7 at 6.7 eV and 4.6 at 9.3 eV.", "Sunlight (AM1.5G) offers 2.6 mA/cm² above the band gap of 2.87 eV, of which a film 500 nm thick on a mirror, with no reflection at its front, absorbs 1.3 by direct transitions. With only the radiative loss of a perfect absorber with that gap, a film's efficiency would be 3.1%.", "Spin–orbit coupling, which is left out, narrows the band gap by 0.07 eV, but hardly changes the least direct one.", "The remaining notes are on the crystal's structure and ground state.", "The crystal's strongest bonds, judged by their lengths, formed layers before its relaxation, and now form a three-dimensional network."]}, "run_times": {"this_property": ["HSE06 single point with band energies (7 atoms, 50 k-points, bands at 7 k-points): 20 s on 16 vCPUs (Intel Xeon).", "r²SCAN+rVV10 single point with independent-particle optics (7 atoms, 100 k-points, 71 bands, k·p interpolation between the k-points): 65 s on 4 vCPUs (Intel Xeon).", "r²SCAN+rVV10 single point with independent-particle optics (7 atoms, 100 k-points, 1 k-point for the optics, 19 empty bands): 47 s on 4 vCPUs (Intel Xeon).", "Together these used 13 vCPU-minutes."]}}